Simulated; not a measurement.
{"formula": "NaRhSi2O6", "space_group": "C2/c", "property": "band gap", "method": {"name": "HSE06, without phonons or spin–orbit coupling, but for the values that name the coupling", "program": "dft", "known_error": "In our tests on 13 compounds of Ru, Rh or Os without moments, to which it gave under 2.3 eV, HSE06's gap was always wider than the measured one, by 0.35 eV on average."}, "notes": ["If this gap lies between the filled and the empty d levels of Rh, excitations within that shell can absorb light far below it.", "HSE06's band edges were sought on its k-mesh, at points where the ground state's bands lie at or near their edges, and where its own levels pointed to a narrower gap. So a place that symmetry doesn't fix is usually taken from those bands, and is only rough.", "Coordinates of k are in the reciprocal axes of the conventional cell."], "values": {"band_gap_eV": 3.8, "gap_type": "direct", "valence_top_at": "near k = (0.02, 0.01, −0.39)", "conduction_bottom_at": "near k = (0.02, 0.01, −0.39)", "least_direct_gap_eV": 3.8, "band_gap_with_spin_orbit_eV": 3.78}, "structure": {"cell": {"a": 9.668, "b": 8.785, "c": 5.313, "beta": 107.99}, "sites": [["Na", "4e", 0, 0.2027, 0.25], ["Rh", "4e", 0, 0.59, 0.25], ["Si", "8f", 0.2046, 0.0906, 0.7612], ["O", "8f", 0.1166, 0.417, 0.1438], ["O", "8f", 0.1398, 0.2565, 0.6814], ["O", "8f", 0.1467, 0.0134, 0.9904]], "relaxed_in": "r²SCAN", "starting_structure": "a calculated one from the Open Quantum Materials Database"}, "ground_state": {"method": "r²SCAN", "program": "dft", "energy_above_hull_meV_per_atom": 11, "band_gap_eV": 2.11, "magnetic_order": "none"}, "notes_on_the_results": {"notes": ["The gap with spin–orbit coupling is HSE06's, less the 0.02 eV that the coupling takes from the gap in r²SCAN on this structure."]}, "run_times": {"this_property": ["HSE06 single point with band energies (20 atoms, 45 k-points, bands at 7 k-points): 26 s on 16 vCPUs (Intel Xeon).", "r²SCAN+SOC single point with band energies (20 atoms, 45 k-points, with a search for the band edges over many further k-points): 8 s on 16 vCPUs (AMD EPYC).", "Together these used 9.1 vCPU-minutes.", "Of these, the runs added for a study of the band edges with spin–orbit coupling (methods run: r²SCAN+SOC) used 2.1 vCPU-minutes.", "A calculation may also rest on runs that weren't added for it."]}}